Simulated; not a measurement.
{"formula": "RhTaO4", "space_group": "Cmmm", "property": "relaxed structure and formation energy", "method": {"name": "r²SCAN", "program": "dft", "known_error": "On oxides and halides in our tests, it missed measured formation enthalpies by 0.07 eV per atom and volumes by 1% on average. Its competing phases and elements may have used any of our builds. Put on one zero, their energies agreed within 0.13 meV per atom in nine of ten, but about one magnetic run in fifty ended in another state."}, "notes": ["A learned potential took the relaxation's first steps, and DFT finished it. No distortion of lower symmetry was looked for, except any that an order of spins or orbitals brings, so the crystal may be unstable against one.", "The values with spin–orbit coupling rest on a further run, with no atom moved. All the others leave it out.", "The hull is built from a list of measured and predicted phases of these elements, in the same method. Most of those were relaxed by a learned potential and then loosely by DFT, which in a few left the potential's cell as it was.", "In our tests the cohesive energies of 22 transition metals missed by 0.4 eV per atom on average, and a compound carries its elements' errors in proportion.", "A label such as O1 counts that element's sites, in the structure's order.", "The formation energy is relative to fcc Rh, bcc Ta and O₂ molecules.", "The relaxed crystal is itself among the listed phases, one from the Materials Project.", "Its two gaps alone don't show whether spin–orbit coupling has inverted the bands."], "caution": "Some of these results are doubtful; see the notes after them.", "structure": {"cell": {"a": 6.508, "b": 6.59, "c": 3.12}, "sites": [["Rh", "2a", 0, 0, 0], ["Ta", "2c", 0.5, 0, 0.5], ["O", "4h", 0.1983, 0, 0.5], ["O", "4i", 0, 0.309, 0]], "relaxed_in": "r²SCAN", "before_relaxation": {"source": "a calculated one from the Materials Project", "space_group": "Cmmm", "cell": {"a": 6.607, "b": 6.679, "c": 3.144}, "sites": [["Rh", "2a", 0, 0, 0], ["Ta", "2c", 0.5, 0, 0.5], ["O", "4h", 0.1991, 0, 0.5], ["O", "4i", 0, 0.3089, 0]]}}, "values": {"formation_energy_eV_per_atom": -2.143, "energy_above_hull_meV_per_atom": 53, "cohesive_energy_eV_per_atom": 6.27, "band_gap_eV": 0.0, "states_at_fermi_level_per_eV_per_atom": 0.04, "unenhanced_sommerfeld_coefficient_mJ_per_K2_per_mol_of_atoms": 0.09, "density_g_per_cm3": 8.63, "volume_Å3_per_atom": 11.15, "magnetic_order": "none", "formation_energy_with_spin_orbit_eV_per_atom": -2.144, "band_gap_with_spin_orbit_eV": 0.09, "dimensions_of_bonding": 3, "is_polar": false, "nearest_neighbours_Å": {"Ta–O": 1.96, "Rh–O": 2.02}, "neighbours": {"Rh": "6 O (4 at 2.02 and 2 at 2.04 Å) [RhO₆ octahedron, angles 79 to 101°]", "Ta": "6 O (2 at 1.96 and 4 at 2.00 Å) [TaO₆ octahedron, angles 78 to 102°]", "O1": "1 Ta at 1.96 Å and 2 Rh at 2.02 Å", "O2": "2 Ta at 2.00 Å and 1 Rh at 2.04 Å"}, "shortest_distances_of_other_pairs_Å": {"Rh–Rh": 3.12, "Ta–Ta": 3.12, "Rh–Ta": 3.61}, "lowest_mixture_of_other_formulas": [{"formula": "Ta2O5", "space_group": "C2/c", "share_of_atoms": 0.583, "formation_energy_eV_per_atom": -3.09, "structure_is_by_analogy": true}, {"formula": "Rh2O3", "space_group": "Pbcn", "share_of_atoms": 0.417, "formation_energy_eV_per_atom": -0.894, "structure_is_from": "the Materials Project"}], "energy_above_that_mixture_meV_per_atom": 33}, "notes_on_the_results": {"notes": ["The states at the Fermi level are averaged over about 0.1 eV. Its bands overlap so little that this average may be what gives it most of them, so they and the Sommerfeld coefficient are only rough.", "Through its 6 O, Rh shares edges with 2 Rh, and corners with 8 Ta. Through its 6 O, Ta shares edges with 2 Ta, and corners with 8 Rh.", "The crystal lies 53 meV per atom above another structure of this formula, one from our own calculations in space group P-42_1m. That structure has a formation energy of −2.196 eV per atom and 11.2 Å³ per atom, and is listed with 12 atoms in its primitive cell. On its own mesh of k-points, that structure's gap is 1.6 eV in r²SCAN.", "No lower state came from starting with parallel or opposed spins.", "Any gap is under 0.05 eV, as the valence and conduction bands touch or nearly do.", "Its bands, in r²SCAN, touch or overlap only slightly, and that functional can close a real gap."]}, "run_times": {"relaxation_and_ground_state": ["The learned potential PET-MAD, first guess at the structure, which DFT may not use (6 atoms): 14 s on 4 vCPUs (AMD EPYC).", "r²SCAN single point, 12 runs: from 5 s (6 atoms, 300 k-points, light settings) to 17 s (6 atoms, 1,296 k-points) on 4 vCPUs (Intel Xeon), summing to 2.3 min.", "r²SCAN relaxation (6 atoms, 512 k-points, 6 steps): 13 s on 4 vCPUs (Intel Xeon).", "r²SCAN single point with band energies, 2 runs (6 atoms, 700 k-points): 8 s (bands at 473 k-points) and 17 s (bands at 1,615 k-points) on 16 vCPUs (Intel Xeon).", "r²SCAN single point with band energies, 2 runs (6 atoms, 700 k-points): 7 s (bands at 15 k-points) and 9 s (bands at 24 k-points) on 4 vCPUs (Intel Xeon).", "r²SCAN single point with density of states (6 atoms, 441 k-points, 3,528-point k-mesh for the density of states): 17 s on 4 vCPUs (Intel Xeon).", "r²SCAN+SOC single point with density of states (6 atoms, 441 k-points, 3,528-point k-mesh for the density of states): 63 s on 16 vCPUs (Intel Xeon).", "r²SCAN+SOC single point with band energies, 2 runs (6 atoms, 441 k-points): 10 s (bands at 12 k-points) and 14 s (with a search for the band edges over many further k-points) on 16 vCPUs (Intel Xeon).", "Together these used 43 vCPU-minutes."]}}